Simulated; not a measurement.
{"formula": "Ca2Au3Al4Ge2", "space_group": "Cmmm", "property": "electric field gradients and quadrupole couplings", "method": {"name": "r²SCAN", "program": "dft", "known_error": "These runs use's own PAW data, which differ from the ground state's."}, "notes": ["The gradients are for atoms at rest. Vzz is the tensor's principal value of largest size. A coupling is the size of eQVzz/h, for the isotope's tabulated quadrupole moment Q (Stone, IAEA, INDC(NDS)-0833, 2021). A site's number counts its element's sites in the structure's order.", "Spin–orbit coupling is left out, which can move the gradients at and beside Au. In our tests it moved some heavy elements' by next to nothing, and Bi's in Bi₂Se₃ by over half."], "caution": "Some of these results are doubtful; see the notes after them.", "structure": {"cell": {"a": 4.167, "b": 24.799, "c": 4.286}, "sites": [["Ca", "4i", 0, 0.1748, 0], ["Au", "2a", 0, 0, 0], ["Au", "4j", 0, 0.3796, 0.5], ["Al", "4i", 0, 0.4384, 0], ["Al", "4j", 0, 0.0598, 0.5], ["Ge", "4j", 0, 0.2779, 0.5]], "relaxed_in": "r²SCAN", "starting_structure": "a calculated one, made by putting other elements into a structure from the Materials Project or the Crystallography Open Database and relaxing it with the learned potential PET-OMat"}, "values": {"sites": {"Ca": {"Vzz_1e21_V_per_m2": 1.09, "asymmetry": 0.59, "isotope": "43Ca", "quadrupole_coupling_size_MHz": 1.08, "highest_NQR_line_MHz": 0.222}, "Au1": {"Vzz_1e21_V_per_m2": 9.04, "asymmetry": 0.29, "Vzz_axis": "along b", "isotope": "197Au", "quadrupole_coupling_size_MHz": 120, "highest_NQR_line_MHz": 60.6}, "Au2": {"Vzz_1e21_V_per_m2": -9.76, "asymmetry": 0.51, "Vzz_axis": "along b (towards a neighbouring Ge)", "isotope": "197Au", "quadrupole_coupling_size_MHz": 129, "highest_NQR_line_MHz": 67.3}, "Al1": {"Vzz_1e21_V_per_m2": 0.82, "asymmetry": 0.06, "isotope": "27Al", "quadrupole_coupling_size_MHz": 2.89, "highest_NQR_line_MHz": 0.867}, "Al2": {"Vzz_1e21_V_per_m2": 0.87, "asymmetry": 0.36, "isotope": "27Al", "quadrupole_coupling_size_MHz": 3.1, "highest_NQR_line_MHz": 0.906}, "Ge": {"Vzz_1e21_V_per_m2": 7.05, "asymmetry": 0.24, "isotope": "73Ge", "quadrupole_coupling_size_MHz": 33.4, "highest_NQR_line_MHz": 5.54}}}, "ground_state": {"method": "r²SCAN", "program": "dft", "energy_above_hull_meV_per_atom": 0, "magnetic_order": "none"}, "notes_on_the_results": {"notes": ["At Au1, a coarser mesh of k-points changes the gradient by 10%.", "By Löwdin's projections in the DFT code, Au1's d orbitals hold 9.50 electrons, and dxy + dx²−y² − (dxz + dyz)/2 − dz² is −0.01, with z along the axis of Vzz; Au2's d orbitals hold 9.56 electrons, and dxy + dx²−y² − (dxz + dyz)/2 − dz² is +0.03, with z along the axis of Vzz. These counts move charge from anions to cations, so they compare only between sites with like neighbours, and to about 0.03 electron. A positive imbalance makes Vzz more positive, but uneven p orbitals, which aren't counted, often outweigh it.", "The gradient at Au1 and Au2 is less sure than the known error says. Those of linear gold(I) were 11 to 38% too small, and those of square-planar gold(III) up to 1.9 mm/s off, most of all where the measured one is near zero.", "At Ca, Al1, Al2 and Ge, a coarser mesh of k-points may change the gradient by up to a quarter, or by 0.04 × 10²¹ V/m² where it is small."]}, "run_times": {"this_property": ["r²SCAN single point with electric field gradients (11 atoms, 810 k-points): 1.7 min on 4 vCPUs (Intel Xeon).", "r²SCAN single point with electric field gradients on a coarser k-mesh as a check (11 atoms, 480 k-points): 53 s on 4 vCPUs (Intel Xeon).", "r²SCAN single point (11 atoms, 480 k-points): 16 s on 16 vCPUs (AMD EPYC).", "Together these used 15 vCPU-minutes."]}}